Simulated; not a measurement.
{"defect": "interstitial N", "place": "1.1 Å from the electrode's outer plane at interface 1", "stack": "amorphous Al₂O₃ between Ru(0001) electrodes", "series": ["Interstitial N, in a stack of amorphous Al₂O₃ between Ru(0001) electrodes, by its depth", "Interstitials at interface 1, in a stack of amorphous Al₂O₃ between Ru(0001) electrodes, by the element", "Interstitial N at the interface, for amorphous Al₂O₃ between electrodes, by the electrode"], "model": "The clean cell has 215 atoms and an area of 95 Å², with sides of 9.8 and 9.8 Å. It repeats the electrode and the oxide with no vacuum, so it's a shorted capacitor with two interfaces, whose outer planes of metal are 18.9 Å apart. The electrode is 5 atomic planes of hcp Ru(0001). It has r²SCAN's lattice. The oxide has its exact formula, with no further oxygen for the electrode. So thin a glass lies partly in layers along the electrodes. The learned potential PET-MAD melted the oxide and cooled it over 19 ps to its bulk's density, with springs that kept the electrode whole and the layers from mixing. r²SCAN took the lowest of 3 such stacks, tried 14 local disturbances on it (none of the last round lowered it by over 0.06 eV), and relaxed its atoms and period. It is one model, and a real interface has many structures. A barrier comes from a straight line through the oxide's inner potentials, extended towards the metal, though in a glass they can bend. ", "method": "Plane-wave PAW DFT, with waves that fade out about a cutoff of 510 eV and end at 561, a shifted 2×2×1 k-mesh and 0.2 eV of Gaussian smearing, extrapolated to none. The meta-GGA r²SCAN relaxed all the atoms. The screened hybrid HSE06, the meta-GGA LAK and the GGA PBEsol are single points on its structures. Each functional's last run had a search for lower electronic states, and a free spin unless a note says otherwise. A hybrid gives the oxide the widest gap of these, and is the least suited to the metal. The learned potential PET-MAD tried it in 14 voids of this region, and relaxed 26 more starts around the best. r²SCAN relaxed 5 of the resulting forms. Before r²SCAN's lowest form was chosen, another learned potential relaxed 64 distortions of the best so far, and r²SCAN relaxed 2 of the new forms that it gave. The lattice is the clean stack's. Every formation energy includes r²SCAN's step to a 4×4×1 mesh, which is −0.05 eV. The oxide's band edges are its bulk's in the same functional, lined up by the potential at its inner atoms. A glass's lie in the tails of its bands. The cell is neutral, so any charge on the defect comes from the electrodes, whose Fermi level sets it. Every value is for this cell's 10.5 × 10¹³ defects per cm², with no correction to a lone defect. Inside the oxide that density favours smaller charges, lowers a positive defect's levels and raises a negative one's. No value has vibrations or temperature.", "known_errors": "Against 10 measured barriers for electrons, in stacks with stoichiometric interfaces, HSE06 was 1.34 eV off on average (42% of their size), mostly too low. That failed our check, as it did no better between like cases than predicting no change. Against 8 measured barriers for electrons, in stacks with oxidised interfaces, HSE06 was 0.80 eV off on average (25% of their size), mostly too low. That failed our check, as it did no better between like cases than predicting no change. A defect's shift of the barrier had the measured sign in 9 of 9 cases in HSE06, as a median over sites, though 7 of those medians were under 0.1 eV. No formation energy or size of a shift was checked. Where this model's barriers differ from a real gate's, a defect inside the oxide can take another charge there, and its energy differs by about its charge times that. In r²SCAN, doubling the cell's area (at one k-point) lowered the formation energies of charged defects inside the oxide by 0.07 to 0.21 eV in HfO₂ (four cases, averaging 3.5% of their mean size) and by 0.4 to 0.5 eV in SiO₂ (three, 23%). It moved two in amorphous Al₂O₃ by −0.1 and +0.7 eV, the second of which had rebuilt the small cell's glass, and two at an interface by up to 0.06 eV. A harder search, from other random starts, agreed within 0.02 eV in 22 of 23 sampled cases, and lowered one O vacancy in a glass by 1.4 eV (23%). Both used only PET-MAD. Further starts from another learned potential lowered 5 of 50 cases by over 0.1 eV, by a median of 0.4 eV (19%) and up to 4.8, and the method says whether this case had those. No search annealed, so a lower form can still be missed, above all in a glass.", "notes": ["The defect's forces on r²SCAN's structure reach 0.7 eV/Å in HSE06, so a relaxation of its own would lower that energy.", "With a free spin HSE06 makes a false magnet of this electrode (0.30 μB on its average atom), so its values here have no spin."], "conventions": "A formation energy exchanges atoms with N₂ molecules. Edges and peaks count from the Fermi level, and the near atoms' places from the defect, with z rising through the oxide from interface 1 to 2. The barrier runs from the Fermi level to the oxide's conduction edge. The bands' shift fades towards a far electrode because the two are shorted. The barrier's shift follows that of the bands back to the nearer interface, and a positive one raises the electrode's effective work function. A peak is one in the density of Kohn–Sham states on the oxide's atoms near the defect, between −5 and +2.8 eV, and isn't a charge transition level. An orbital of both spins that lay wholly on those atoms would count as two states.", "formation_energy_eV": {"HSE06": -1.07, "LAK": -0.79, "r²SCAN": -1.03, "PBEsol": -1.23}, "shift_of_that_barrier_eV": {"HSE06": -0.02, "LAK": -0.02, "r²SCAN": -0.02, "PBEsol": -0.03}, "agreement_of_the_functionals": {"formation_energy": "the same sign in all, with a spread of 0.44 eV, or 43% of its mean size", "shift_of_the_barrier": "within 0.02 eV of zero in some, with a spread of 0.01 eV"}, "relaxed_structure": {"r²SCAN": {"bonds_angstrom": {"N216": {"Ru70": 1.9, "Ru66": 1.9, "Ru67": 1.94}}, "largest_move_of_a_host_atom_angstrom": {"within 5 Å": 0.12, "beyond": 0.05}, "near_atoms_angstrom": {"N216": [0.0, 0.0, 0.0], "Ru70": [-1.56, 0.4, -1.0], "Ru66": [1.18, 1.06, -1.05], "Ru67": [0.43, -1.59, -1.03], "O139": [0.09, -1.54, 2.47], "Al150": [0.91, -2.58, 1.19], "Ru53": [0.02, -0.04, -3.23], "Ru69": [-0.71, 3.03, -1.09], "Ru71": [-2.27, -2.25, -1.05], "Ru63": [3.09, -0.9, -1.11], "Al79": [-1.62, -1.34, 2.71], "O166": [-2.44, 0.22, 2.65], "O128": [-2.6, -2.36, 1.6], "Al153": [-3.71, 0.67, 1.31], "Ru56": [-1.84, 1.89, -3.12], "Ru52": [0.76, 2.55, -3.11], "Ru57": [-2.58, -0.71, -3.12]}}}, "other_minima_without_the_electronic_search": {"r²SCAN": [{"eV_higher": 0.2, "bonded_to": "three Ru and one Al"}, {"eV_higher": 0.55, "bonded_to": "three Ru and one Al"}, {"eV_higher": 0.6, "bonded_to": "three Ru"}, {"eV_higher": 0.83, "bonded_to": "three Ru and one Al"}]}, "electrons": {"HSE06": {"those_edges_as_the_layer_of_defects_shifts_them_eV": {"valence": -3.02, "conduction": 2.41}, "peaks_that_it_adds_in_that_gap": "none found", "bader_electrons_gained_by_the_electrode": -0.81, "bader_charges": {"N216": -0.92, "Ru70": 0.2, "Ru66": 0.25, "Ru67": -0.34}, "their_changes_from_the_clean_stack": {"Ru70": 0.29, "Ru66": 0.29, "Ru67": 0.29}, "shift_of_the_oxide's_bands_eV_by_distance_from_that_interface": {"4 Å": -0.01, "7 Å": -0.02, "10 Å": -0.01, "12 Å": -0.01, "15 Å": -0.01}}, "LAK": {"those_edges_as_the_layer_of_defects_shifts_them_eV": {"valence": -2.44}, "peaks_that_it_adds_in_that_gap": "none found", "bader_electrons_gained_by_the_electrode": -0.88, "bader_charges": {"N216": -0.98, "Ru70": 0.23, "Ru66": 0.27, "Ru67": -0.36}, "their_changes_from_the_clean_stack": {"Ru70": 0.3, "Ru66": 0.31, "Ru67": 0.31}, "spin_on_the_near_atoms_muB": 0.0, "shift_of_the_oxide's_bands_eV_by_distance_from_that_interface": {"4 Å": -0.01, "7 Å": -0.01, "10 Å": -0.01, "12 Å": -0.01, "15 Å": -0.01}}, "r²SCAN": {"those_edges_as_the_layer_of_defects_shifts_them_eV": {"valence": -2.32}, "peaks_that_it_adds_in_that_gap": "none found", "bader_electrons_gained_by_the_electrode": -0.83, "bader_charges": {"N216": -0.92, "Ru70": 0.21, "Ru66": 0.26, "Ru67": -0.35}, "their_changes_from_the_clean_stack": {"Ru70": 0.29, "Ru66": 0.29, "Ru67": 0.3}, "spin_on_the_near_atoms_muB": 0.0, "shift_of_the_oxide's_bands_eV_by_distance_from_that_interface": {"4 Å": -0.01, "7 Å": -0.02, "10 Å": -0.02, "12 Å": -0.01, "15 Å": -0.01}}, "PBEsol": {"those_edges_as_the_layer_of_defects_shifts_them_eV": {"valence": -2.0, "conduction": 1.61}, "peaks_that_it_adds_in_that_gap": "none found", "bader_electrons_gained_by_the_electrode": -0.78, "bader_charges": {"N216": -0.87, "Ru70": 0.2, "Ru66": 0.25, "Ru67": -0.29}, "their_changes_from_the_clean_stack": {"Ru70": 0.27, "Ru66": 0.28, "Ru67": 0.27}, "spin_on_the_near_atoms_muB": 0.0, "shift_of_the_oxide's_bands_eV_by_distance_from_that_interface": {"4 Å": -0.02, "7 Å": -0.02, "10 Å": -0.02, "12 Å": -0.01, "15 Å": -0.01}}}, "run_times": ["survey of an interstitial's places with the learned potential PET-MAD (216 atoms): 75 s on 16 vCPUs (Intel Xeon).", "search of the defect's forms with the learned potential PET-MAD (216 atoms): 222 s on 16 vCPUs (Intel Xeon).", "relaxation with r²SCAN, 8 runs (215 to 216 atoms): 51 to 543 s each on 16 vCPUs (AMD EPYC, Intel Xeon, Intel Xeon Platinum 8375C, Intel Xeon Platinum 8488C).", "single point with r²SCAN, 3 runs (215 to 216 atoms): 232 to 2,361 s each on 16 vCPUs (AMD EPYC, Intel Xeon).", "relaxations with a learned potential, and not DFT (216 atoms): 10 s on one shared H100.", "single point with r²SCAN (216 atoms): 14 s on one H100.", "single point with HSE06 (215 atoms): 897 s on one H200.", "single point with HSE06, 2 runs (215 to 216 atoms): 45 to 46 s each on one H100.", "single point with LAK (215 atoms): 1,353 s on 16 vCPUs (AMD EPYC).", "single point with LAK (216 atoms): 51 s on one H100.", "single point with PBEsol (215 atoms): 260 s on 16 vCPUs (AMD EPYC).", "single point with PBEsol (216 atoms): 23 s on one H100."]}